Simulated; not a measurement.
{"formula": "C6H2Cl4InN2S4", "space_group": "Cmcm", "property": "magnetic ground state among collinear orders", "method": {"name": "r²SCAN+rVV10", "program": "dft", "known_error": "On insulators without a U in our tests, it told rightly whether a magnet has a net moment or is an antiferromagnet in 124 of 135, missed measured ordered moments by 0.4 μB on average, and gave an order to 9 of 22 that really have none. Its competing phases and elements may have used one too. Put on one zero, their energies agreed within 0.13 meV per atom in nine of ten, but about one magnetic run in fifty ended in another state."}, "notes": ["The moments are spins alone, and a site's is that within a sphere whose radius is about 0.4 of its atom's shortest bond."], "caution": "Some of these results are doubtful; see the notes after them.", "values": {"magnetic_order": "antiferromagnetic", "kind_of_order_is_decided_in_this_method": true, "net_moment_μB_per_formula_unit": 0.0, "site_moments_μB": {"N": [0.18, -0.18]}, "list_of_orders": [{"order": "the ground state's order (spins opposed in all of the N–N pairs at 3.01 Å, none at 5.83 Å and all at 6.01 Å)", "energy_meV_per_magnetic_atom": -8.3}, {"order": "spins opposed in all of the N–N pairs at 3.01 Å, all at 5.83 Å and half at 6.01 Å", "energy_meV_per_magnetic_atom": -6.9}, {"order": "spins opposed in all of the N–N pairs at 3.01 Å, none at 5.83 Å and none at 6.01 Å", "energy_meV_per_magnetic_atom": -6.1}, {"order": "spins opposed in none of the N–N pairs at 3.01 Å, none at 5.83 Å and all at 6.01 Å", "energy_meV_per_magnetic_atom": -1.9}, {"order": "parallel spins", "energy_meV_per_magnetic_atom": 0}]}, "structure": {"cell": {"a": 8.892, "b": 10.443, "c": 13.777}, "sites": [["In", "4c", 0, 0.0183, 0.25], ["C", "8e", 0.3383, 0, 0], ["C", "16h", 0.08, 0.4047, 0.0464], ["N", "8f", 0, 0.209, 0.1418], ["H", "8e", 0.2164, 0, 0], ["S", "16h", 0.1568, 0.2785, 0.1097], ["Cl", "8f", 0, 0.1221, 0.6066], ["Cl", "8g", 0.23, 0.5582, 0.25]], "relaxed_in": "r²SCAN+rVV10", "starting_structure": "a measured one from the Crystallography Open Database"}, "ground_state": {"method": "r²SCAN+rVV10", "program": "dft", "energy_above_hull_meV_per_atom": 249}, "notes_on_the_results": {"notes": ["By their coarse meshes of k-points, the list's energies can be several meV off.", "Spins are opposed in all of the N–N pairs at 2.98 Å. The spins form (101) layers 1.6 to 2.1 Å apart, two up and two down.", "This is the lowest state found from 14 collinear starts. The list's distances and energies, per N, are from rougher runs with fewer k-points, on the structure relaxed from parallel spins. With the two compared states relaxed and with the full k-points, this state lies 8.6 meV per N below parallel spins. The list leaves out further states, from −1.0 up.", "In r²SCAN+rVV10, a gap as narrow as this crystal's is often half the real one, or less."]}}